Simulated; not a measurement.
{"formula": "MgCd7Te8", "space_group": "F-43m", "property": "infrared spectrum", "method": {"name": "r²SCAN+rVV10, from the harmonic vibrations at Γ and the Born charges, with the response to a field in r²SCAN", "program": "dft", "known_error": "In our tests of r²SCAN on 200 measured infrared and Raman lines of 41 crystals, half of the frequencies were within 1.6% and nine in ten within 7%, soft ones worst, but no intensity was compared with a measurement."}, "notes": ["By symmetry, the optical modes are 3A1 + 3E, seen in Raman spectra alone; 8T2, seen in both Raman and infrared spectra; and 4T1, seen in neither.", "Only a few kinds of bond are examined in naming a mode's motion, so it may also stretch others.", "The lines are at their harmonic, transverse frequencies. Stability away from Γ wasn't calculated. Intensities are areas, averaged over directions and for a mole of the formula as it's written. A relative one has the largest as 100, and is null where symmetry forbids the line. Only the main shares of the kinetic energy are given.", "The values leave out spin–orbit coupling.", "The remaining notes are on the crystal's structure and ground state.", "The gap in r²SCAN+rVV10 is typically 20 to 30% too narrow, by our tests.", "With spin–orbit coupling a gap in r²SCAN+rVV10 is usually too narrow, so it needn't be nearer the real one than the gap without."], "caution": "The crystal's structure or ground state is in some doubt; see the notes after the results.", "values": {"infrared_active_lines": 8, "strongest_line_cm-1": 141, "its_intensity_km_per_mol": 1561, "total_intensity_km_per_mol": 2192, "highest_polar_longitudinal_frequency_cm-1": 256, "lines": [{"frequency_cm-1": 27, "symmetry": "T1", "relative_intensity": null, "raman_active": false, "kinetic_energy": "Cd 53%, Te 47%"}, {"frequency_cm-1": 27, "symmetry": "E", "relative_intensity": null, "raman_active": true, "kinetic_energy": "Cd 53%, Te 47%"}, {"frequency_cm-1": 28, "symmetry": "T2", "relative_intensity": 0, "raman_active": true, "kinetic_energy": "Cd 50%, Te 49%"}, {"frequency_cm-1": 33, "symmetry": "T1", "relative_intensity": null, "raman_active": false, "kinetic_energy": "Cd 61%, Te 39%"}, {"frequency_cm-1": 39, "symmetry": "T2", "relative_intensity": 0, "raman_active": true, "kinetic_energy": "Te 55%, Cd 38%"}, {"frequency_cm-1": 106, "symmetry": "A1", "relative_intensity": null, "raman_active": true, "kinetic_energy": "Cd 61%, Te 39%"}, {"frequency_cm-1": 111, "symmetry": "T2", "relative_intensity": 0, "raman_active": true, "kinetic_energy": "Cd 51%, Te 48%"}, {"frequency_cm-1": 128, "symmetry": "A1", "relative_intensity": null, "raman_active": true, "kinetic_energy": "Te 99%"}, {"frequency_cm-1": 130, "symmetry": "E", "relative_intensity": null, "raman_active": true, "kinetic_energy": "Te 100%"}, {"frequency_cm-1": 133, "symmetry": "T2", "relative_intensity": 5, "raman_active": true, "kinetic_energy": "Cd 84%, Te 16%", "motion": "stretches Cd–Te"}, {"frequency_cm-1": 141, "symmetry": "T2", "relative_intensity": 100, "raman_active": true, "kinetic_energy": "Cd 51%, Te 49%", "motion": "stretches Cd–Te"}, {"frequency_cm-1": 143, "symmetry": "E", "relative_intensity": null, "raman_active": true, "kinetic_energy": "Te 54%, Cd 46%", "motion": "stretches Cd–Te"}, {"frequency_cm-1": 144, "symmetry": "T1", "relative_intensity": null, "raman_active": false, "kinetic_energy": "Te 53%, Cd 47%", "motion": "stretches Cd–Te"}, {"frequency_cm-1": 145, "symmetry": "A1", "relative_intensity": null, "raman_active": true, "kinetic_energy": "Te 62%, Cd 38%", "motion": "stretches Cd–Te"}, {"frequency_cm-1": 146, "symmetry": "T2", "relative_intensity": 0, "raman_active": true, "kinetic_energy": "Te 57%, Cd 43%", "motion": "stretches Cd–Te"}, {"frequency_cm-1": 148, "symmetry": "T2", "relative_intensity": 0, "raman_active": true, "kinetic_energy": "Te 60%, Cd 40%", "motion": "stretches Cd–Te"}, {"frequency_cm-1": 148, "symmetry": "T1", "relative_intensity": null, "raman_active": false, "kinetic_energy": "Te 61%, Cd 39%", "motion": "stretches Cd–Te"}, {"frequency_cm-1": 251, "symmetry": "T2", "relative_intensity": 35, "raman_active": true, "kinetic_energy": "Mg 89%", "motion": "stretches Mg–Te"}]}, "structure": {"cell": {"a": 13.013}, "sites": [["Mg", "4a", 0, 0, 0], ["Cd", "4b", 0.5, 0.5, 0.5], ["Cd", "24g", 0.0007, 0.25, 0.25], ["Te", "16e", 0.1236, 0.1236, 0.1236], ["Te", "16e", 0.625, 0.625, 0.625]], "relaxed_in": "r²SCAN+rVV10", "starting_structure": "an ordered model of a disordered alloy, made by putting other elements into a structure from the Materials Project or the Crystallography Open Database and relaxing it with the learned potential PET-OMat"}, "ground_state": {"method": "r²SCAN+rVV10", "program": "dft", "energy_above_hull_meV_per_atom": 1, "magnetic_order": "none"}, "notes_on_the_results": {"notes": ["The Born charges, as means over directions and each element's atoms, are 1.93 for Mg, 2.20 for Cd and −2.17 for Te. A flat surface's strongest phonon polariton, at which the permittivity is −1, lies at 160 cm⁻¹.", "The remaining notes are on the crystal's structure and ground state.", "The ground state's band edges weren't searched for again with spin–orbit coupling, so its gap with that may be too wide."]}, "run_times": {"this_property": ["r²SCAN+rVV10 finite-difference Γ-point phonons with their ground state (16 atoms, 4×4×4 k-mesh): 10 min on 4 vCPUs (Intel Xeon 6975P-C).", "r²SCAN DFPT permittivity and Born charges with their ground state (16 atoms, 4×4×4 k-mesh, further k-points of its own for the field's response): 8.3 min on 4 vCPUs (Intel Xeon Platinum 8375C).", "Together these used 73 vCPU-minutes."]}}